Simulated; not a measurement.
{"formula": "Hf2ON2", "space_group": "P1", "property": "relaxed structure and formation energy", "method": {"name": "r²SCAN", "program": "dft", "known_error": "On compounds other than oxides and halides in our tests, it missed measured formation enthalpies by 0.06 eV per atom and volumes by 1.6% on average. Its competing phases and elements may have used any of our builds. Put on one zero, their energies agreed within 0.13 meV per atom in nine of ten, but about one magnetic run in fifty ended in another state."}, "notes": ["A learned potential took the relaxation's first steps, and DFT finished it. No distortion of lower symmetry was looked for, except any that an order of spins or orbitals brings, so the crystal may be unstable against one.", "The values with spin–orbit coupling rest on a further run, with no atom moved. All the others leave it out.", "The hull is built from a list of measured and predicted phases of these elements, in the same method. Most of those were relaxed by a learned potential and then loosely by DFT, which in a few left the potential's cell as it was.", "In our tests the cohesive energies of 22 transition metals missed by 0.4 eV per atom on average, and a compound carries its elements' errors in proportion.", "A label such as Hf1 counts that element's sites, in the structure's order.", "The formation energy is relative to hcp Hf, O₂ molecules and N₂ molecules.", "The gap in r²SCAN is typically 20 to 30% too narrow, by our tests."], "structure": {"cell": {"a": 8.693, "b": 8.696, "c": 8.709, "alpha": 109.6, "beta": 109.27, "gamma": 109.42}, "sites": [["Hf", "1a", 0, 0, 0], ["Hf", "1a", 0.0063, 0.507, 0.5005], ["Hf", "1a", 0.0422, 0.7741, 0.3105], ["Hf", "1a", 0.2166, 0.7402, 0.0307], ["Hf", "1a", 0.2457, 0.5287, 0.2712], ["Hf", "1a", 0.2591, 0.0355, 0.7855], ["Hf", "1a", 0.2998, 0.3186, 0.5341], ["Hf", "1a", 0.4644, 0.2854, 0.2512], ["Hf", "1a", 0.4997, 0.5625, 0.058], ["Hf", "1a", 0.5095, 0.061, 0.5612], ["Hf", "1a", 0.5451, 0.7922, 0.8243], ["Hf", "1a", 0.7182, 0.2462, 0.0296], ["Hf", "1a", 0.7448, 0.0226, 0.2746], ["Hf", "1a", 0.7569, 0.5432, 0.782], ["Hf", "1a", 0.803, 0.8299, 0.5496], ["Hf", "1a", 0.9723, 0.2832, 0.746], ["O", "1a", 0.0313, 0.2581, 0.5185], ["O", "1a", 0.2389, 0.0724, 0.5471], ["O", "1a", 0.2709, 0.9996, 0.0224], ["O", "1a", 0.2834, 0.5749, 0.5563], ["O", "1a", 0.5324, 0.5703, 0.3312], ["O", "1a", 0.7261, 0.2728, 0.3005], ["O", "1a", 0.7728, 0.3066, 0.8329], ["O", "1a", 0.787, 0.7941, 0.2708], ["N", "1a", 0.0195, 0.7623, 0.554], ["N", "1a", 0.0344, 0.0818, 0.7986], ["N", "1a", 0.2169, 0.265, 0.2518], ["N", "1a", 0.2237, 0.4866, 0.0122], ["N", "1a", 0.2989, 0.8057, 0.3202], ["N", "1a", 0.4806, 0.9857, 0.7644], ["N", "1a", 0.4842, 0.813, 0.0503], ["N", "1a", 0.4979, 0.3056, 0.0179], ["N", "1a", 0.5123, 0.5193, 0.8142], ["N", "1a", 0.5303, 0.29, 0.5092], ["N", "1a", 0.7164, 0.0261, 0.5121], ["N", "1a", 0.7397, 0.758, 0.7324], ["N", "1a", 0.8013, 0.0466, 0.0601], ["N", "1a", 0.9804, 0.7739, 0.0561], ["N", "1a", 0.9816, 0.495, 0.2333], ["N", "1a", 0.9936, 0.5401, 0.7462]], "relaxed_in": "r²SCAN", "before_relaxation": {"source": "a calculated one from the Materials Project", "space_group": "P1", "cell": {"a": 8.663, "b": 8.666, "c": 8.679, "alpha": 109.58, "beta": 109.29, "gamma": 109.43}, "sites": [["Hf", "1a", 0, 0, 0], ["Hf", "1a", 0.0061, 0.5067, 0.5002], ["Hf", "1a", 0.0424, 0.7747, 0.3114], ["Hf", "1a", 0.2164, 0.7405, 0.0312], ["Hf", "1a", 0.246, 0.5293, 0.272], ["Hf", "1a", 0.2589, 0.0357, 0.7859], ["Hf", "1a", 0.2997, 0.319, 0.5345], ["Hf", "1a", 0.4642, 0.2855, 0.2511], ["Hf", "1a", 0.4998, 0.5633, 0.0589], ["Hf", "1a", 0.5094, 0.0618, 0.562], ["Hf", "1a", 0.545, 0.7921, 0.8247], ["Hf", "1a", 0.7179, 0.2463, 0.0299], ["Hf", "1a", 0.7451, 0.0233, 0.2752], ["Hf", "1a", 0.7567, 0.5433, 0.7824], ["Hf", "1a", 0.8028, 0.8301, 0.5495], ["Hf", "1a", 0.9719, 0.2836, 0.7461], ["O", "1a", 0.031, 0.2585, 0.5184], ["O", "1a", 0.2395, 0.0729, 0.5477], ["O", "1a", 0.2705, 0.9997, 0.0226], ["O", "1a", 0.2835, 0.5749, 0.5566], ["O", "1a", 0.5323, 0.5707, 0.3313], ["O", "1a", 0.7255, 0.2726, 0.3001], ["O", "1a", 0.7722, 0.3066, 0.833], ["O", "1a", 0.7874, 0.7949, 0.2717], ["N", "1a", 0.0196, 0.7625, 0.5543], ["N", "1a", 0.0343, 0.0821, 0.7985], ["N", "1a", 0.2168, 0.2653, 0.252], ["N", "1a", 0.2233, 0.4869, 0.0126], ["N", "1a", 0.2989, 0.806, 0.3208], ["N", "1a", 0.4806, 0.986, 0.7651], ["N", "1a", 0.4841, 0.8131, 0.0508], ["N", "1a", 0.4975, 0.3058, 0.0181], ["N", "1a", 0.5124, 0.5198, 0.8148], ["N", "1a", 0.5302, 0.2906, 0.5095], ["N", "1a", 0.7163, 0.0267, 0.5124], ["N", "1a", 0.7399, 0.7584, 0.7328], ["N", "1a", 0.8012, 0.0467, 0.0604], ["N", "1a", 0.9805, 0.774, 0.0565], ["N", "1a", 0.9816, 0.4952, 0.2339], ["N", "1a", 0.9932, 0.5401, 0.7462]]}}, "values": {"formation_energy_eV_per_atom": -2.464, "energy_above_hull_meV_per_atom": 6, "cohesive_energy_eV_per_atom": 7.49, "band_gap_eV": 2.41, "gap_is_direct": false, "least_direct_gap_eV": 2.45, "density_g_per_cm3": 10.49, "volume_Å3_per_atom": 12.69, "magnetic_order": "none", "formation_energy_with_spin_orbit_eV_per_atom": -2.46, "band_gap_with_spin_orbit_eV": 2.4, "least_direct_gap_with_spin_orbit_eV": 2.45, "dimensions_of_bonding": 3, "is_polar": true, "nearest_neighbours_Å": {"Hf–N": 2.05, "Hf–O": 2.08}, "neighbours": {"Hf1, Hf4, Hf11 and Hf14": "5 N at 2.08 to 2.26 Å and 1 O at 2.18 to 2.30 Å", "Hf2, Hf8 and Hf13": "3 N at 2.05 to 2.23 Å and 3 O at 2.12 to 2.30 Å", "Hf3, Hf5, Hf9 and Hf15": "4 N at 2.06 to 2.25 Å and 2 O at 2.20 to 2.29 Å", "Hf6, Hf12 and Hf16": "4 N at 2.12 to 2.23 Å and 2 O at 2.10 to 2.27 Å", "Hf7": "3 O (1 at 2.08, 1 at 2.16 and 1 at 2.23 Å) and 3 N (1 at 2.11, 1 at 2.15 and 1 at 2.17 Å)", "Hf10": "4 N at 2.07 to 2.15 Å and 2 O at 2.28 and 2.35 Å", "O1, O2, O3, O4, O5, O6, O7 and O8": "4 Hf at 2.08 to 2.35 Å", "N1, N2, N3, N4, N5, N6, N7, N8, N9, N11, N12, N13, N14, N15 and N16": "4 Hf at 2.05 to 2.26 Å", "N10": "4 Hf at 2.11 to 2.21 Å"}, "shortest_distances_of_other_pairs_Å": {"Hf–Hf": 3.2}, "lowest_mixture_of_other_formulas": [{"formula": "Hf3O3N2", "space_group": "Cmc2_1", "share_of_atoms": 0.533, "formation_energy_eV_per_atom": -2.988, "structure_is_from": "our own calculations"}, {"formula": "Hf3N4", "space_group": "Pnma", "share_of_atoms": 0.467, "formation_energy_eV_per_atom": -1.873, "structure_is_from": "the Materials Project"}], "energy_above_that_mixture_meV_per_atom": 3}, "notes_on_the_results": {"notes": ["Through its 1 to 3 O and 3 to 5 N, each Hf shares edges with 6 Hf, and corners with 6 Hf (Hf–N/O–Hf 121 to 129°).", "The crystal lies 6 meV per atom above another structure of this formula, one from the Materials Project in space group P1 too but with its atoms arranged differently. That structure has a formation energy of −2.470 eV per atom and 12.7 Å³ per atom, and is listed with 40 atoms in its primitive cell. On its own mesh of k-points, that structure's gap is 2.4 eV in r²SCAN.", "No moments survive from a start with parallel spins.", "The band gap is indirect, from the zone-boundary point k = (0.5, −0.5, 0.5) to Γ. The least direct gap lies at Γ. Here k is in the reciprocal axes of the conventional cell."]}, "run_times": {"relaxation_and_ground_state": ["The learned potential PET-MAD, first guess at the structure, which DFT may not use (40 atoms): 13 s on 4 vCPUs (Intel Xeon).", "r²SCAN single point, 3 runs (40 atoms): from 16 s (18 k-points) to 84 s (96 k-points) on 16 vCPUs (Intel Xeon), summing to 2.8 min.", "r²SCAN relaxation (40 atoms, 3×3×3 k-mesh, 6 steps): 49 s on 16 vCPUs (Intel Xeon).", "r²SCAN single point with band energies, 2 runs (40 atoms, 3×3×3 k-mesh): 45 s (bands at 29 k-points) and 2.6 min (bands at 119 k-points) on 16 vCPUs (Intel Xeon).", "r²SCAN+SOC single point with band energies (40 atoms, 18 k-points, bands at 11 k-points): 2.8 min on 16 vCPUs (Intel Xeon).", "Together these used 2.6 vCPU-hours."]}}